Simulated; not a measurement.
{"formula": "Hf3Zn11", "space_group": "Immm", "property": "Bader charges", "method": {"name": "r²SCAN, with Bader's analysis of the density", "program": "our DFT code", "known_error": "In our tests on over 100 crystals, our DFT code's and VASP's mean charges of an element differed by 0.01 e in the median, and by about 0.3 e at most, in perchlorates, where our DFT code's match a calculation with all the electrons."}, "notes": ["Sites are numbered by element in the order of the structure's list, and are given only where an element's atoms differ by 0.05 e or more.", "A Bader charge is not an oxidation state: in a salt it's usually smaller, and in an alloy it also counts how the atoms share the space.", "Our own script averages the atoms' charges, and gives any maximum of the density on a bond between two like atoms of a non-metal or metalloid to those atoms.", "Electrons between the atoms, as in an electride, count as an atom's unless the density has a maximum there.", "The values leave out spin–orbit coupling."], "values": {"mean_charges_e": {"Hf": 1.51, "Zn": -0.41}, "charges_of_unlike_sites_e": {"Zn1": -0.15, "Zn2": -0.26, "Zn3": -0.39, "Zn4": -0.57}, "mean_basin_volumes_Å3": {"Hf": 15.6, "Zn": 15.5}}, "structure": {"cell": {"a": 4.064, "b": 9.088, "c": 11.744}, "sites": [["Hf", "2a", 0, 0, 0], ["Hf", "4i", 0, 0, 0.2915], ["Zn", "2d", 0.5, 0, 0.5], ["Zn", "4h", 0, 0.177, 0.5], ["Zn", "8l", 0, 0.2813, 0.143], ["Zn", "8l", 0, 0.368, 0.3491]], "relaxed_in": "r²SCAN", "starting_structure": "a calculated one from the Alexandria database"}, "ground_state": {"method": "r²SCAN", "program": "our DFT code", "energy_above_hull_meV_per_atom": 14, "magnetic_order": "none"}, "run_times": {"this_property": ["Our DFT code, r²SCAN single point with Bader charges (14 atoms, 432 k-points): 22 s on 16 vCPUs (AMD EPYC)."]}}